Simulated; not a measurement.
{"formula": "Ni3Mn(PO4)4", "space_group": "Pm", "property": "magnetic moments under pressure", "method": {"name": "r²SCAN+U (U = 2.4 eV on Ni and 1.7 eV on Mn), from cells of slightly less and more volume with the shape and atoms relaxed, at 0 K", "program": "dft", "known_error": "In our tests of r²SCAN on three strongly magnetic metals, the net moment's fall with pressure was within 12% of the measured one in two of them, but three times too small in YFe₂, and in 29 crystals whose d ln m/d ln V was 1 or more, another meta-GGA found no magnetic order in half, and typically differed by a factor of two in the rest."}, "notes": ["The remaining notes are on the crystal's structure and ground state.", "r²SCAN+U can choose the wrong magnetic order, or give one to a crystal that really has none."], "caution": "The crystal's structure or ground state is in some doubt; see the notes after the results.", "structure": {"cell": {"a": 4.68, "b": 5.637, "c": 9.623, "beta": 89.89}, "sites": [["Ni", "1a", 0, 0, 0], ["Ni", "1a", 0.3789, 0, 0.5065], ["Ni", "1b", 0.5024, 0.5, 0.0453], ["Mn", "1b", 0.8867, 0.5, 0.5491], ["P", "1a", 0.5508, 0, 0.1817], ["P", "1a", 0.8391, 0, 0.6909], ["P", "1b", 0.0516, 0.5, 0.8646], ["P", "1b", 0.3191, 0.5, 0.3659], ["O", "1a", 0.1572, 0, 0.6743], ["O", "1a", 0.2279, 0, 0.1612], ["O", "1a", 0.6026, 0, 0.3364], ["O", "1a", 0.7539, 0, 0.8431], ["O", "1b", 0.1155, 0.5, 0.7069], ["O", "1b", 0.2688, 0.5, 0.2119], ["O", "1b", 0.6375, 0.5, 0.3968], ["O", "1b", 0.7302, 0.5, 0.881], ["O", "2c", 0.1546, 0.294, 0.4431], ["O", "2c", 0.2055, 0.2886, 0.9367], ["O", "2c", 0.6902, 0.215, 0.6127], ["O", "2c", 0.7069, 0.2107, 0.1079]], "relaxed_in": "r²SCAN+U (U = 2.4 eV on Ni and 1.7 eV on Mn)", "starting_structure": "a calculated one from the Alexandria database"}, "values": {"log_moment_slope_with_log_volume": 0.81, "hydrostatic_bulk_modulus_GPa": 74.0}, "ground_state": {"method": "r²SCAN+U", "program": "dft", "energy_above_hull_meV_per_atom": 101, "magnetic_order": "ferromagnetic"}, "notes_on_the_results": {"notes": ["With 2% less and more volume (steps of 0.02 in ln V), and the shape and atoms relaxed, in the same magnetic order, the pressure changes by +1.56 and −1.40 GPa, which is a bulk modulus of 74.0 GPa. Each 1% of volume changes a by 0.33%, b by 0.36% and c by 0.31%, and the angles too.", "The integral of the spin density's size, which is 0.38 μB per atom, changes by −1.56% when squeezed and by +1.68% when stretched, so d ln m/d ln V is 0.81. The net moment doesn't change.", "The remaining notes are on the crystal's structure and ground state.", "The crystal comes out as a metal with its U, which suits insulators: a U favours moments, and an order of charges or orbitals that would open a gap can be missed."]}, "run_times": {"this_property": ["r²SCAN+U relaxation in a fixed cell, 7 runs (24 atoms, 378 k-points, spin-polarised): from 2.2 min (3 steps) to 4.9 min (6 steps) on 16 vCPUs (AMD EPYC), summing to 26 min."]}}